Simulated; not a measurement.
{"formula": "ScRh2Ir", "space_group": "Cmmm", "property": "band gap", "method": {"name": "HSE06, without phonons or spin–orbit coupling", "program": "dft", "known_error": "In our tests HSE06 closed several narrow gaps, of up to 0.3 eV, and an optical one of 0.75 eV. A zero can also be false where the real crystal has a lower symmetry."}, "structure": {"cell": {"a": 5.552, "b": 7.513, "c": 2.843}, "sites": [["Sc", "2a", 0, 0, 0], ["Rh", "4f", 0.25, 0.25, 0.5], ["Ir", "2b", 0.5, 0, 0]], "relaxed_in": "r²SCAN", "starting_structure": "a calculated one from the Alexandria database"}, "values": {"band_gap_eV": 0.0, "band_gap_with_spin_orbit_eV": null}, "ground_state": {"method": "r²SCAN", "program": "dft", "energy_above_hull_meV_per_atom": 86, "band_gap_eV": 0.0, "band_gap_with_spin_orbit_eV": 0.0, "magnetic_order": "none"}, "notes_on_the_results": {"notes": ["HSE06 with spin–orbit coupling wasn't run, since so plain a metal would have no gap with it either."]}, "run_times": {"this_property": ["HSE06 single point with band energies (4 atoms, 250 k-points, bands at 11 k-points): 13 s on 16 vCPUs (AMD EPYC)."]}}